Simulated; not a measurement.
{"formula": "CuAlSiSe4", "space_group": "I-4", "property": "piezoelectric response", "method": {"name": "r²SCAN, from the Berry phases and stresses of strained cells, the Born charges and the vibrations at Γ, at 0 K", "program": "dft", "known_error": "In our tests of r²SCAN on three crystals like wurtzite, d₃₃ was 2 to 20% from the measured one, and a soft crystal's coefficients, or those whose electrons' and atoms' parts largely cancel, can be much further off."}, "notes": ["The coefficients are the independent ones of one domain, in Voigt's notation, with x along a and y in the plane of a and b. e is for a held strain, and d for a free crystal. Both change sign in the inverted crystal.", "The remaining notes are on the crystal's structure and ground state.", "r²SCAN puts Cu's and Ag's filled d levels too high, so such a compound's gap is typically 0.6 to 1.1 eV too narrow, and can close."], "caution": "Some of these results are doubtful; see the notes after them.", "structure": {"cell": {"a": 5.627, "c": 10.281}, "sites": [["Cu", "2a", 0, 0, 0], ["Al", "2b", 0, 0, 0.5], ["Si", "2c", 0, 0.5, 0.25], ["Se", "8g", 0.2443, 0.2537, 0.367]], "relaxed_in": "r²SCAN", "starting_structure": "a calculated one, made by putting other elements into a structure from the Materials Project or the Crystallography Open Database and relaxing it with the learned potential PET-OMat"}, "values": {"largest_longitudinal_e_C_per_m2": 0.09, "largest_longitudinal_d_pC_per_N": 1.4, "largest_shear_d_pC_per_N": 4.4, "size_of_hydrostatic_d_pC_per_N": 0.0, "largest_longitudinal_g_mV_m_per_N": 18.2, "largest_thickness_coupling_k2_percent": 0.1, "largest_shear_thickness_coupling_k2_percent": 0.3, "largest_clamped_film_e31f_C_per_m2": 0.12, "largest_harvesting_figure_GPa": 0.18, "e_C_per_m2": {"e14": -0.04, "e15": 0.04, "e31": 0.06, "e36": -0.1}, "d_pC_per_N": {"d14": -0.9, "d15": 1.1, "d31": 1.4, "d36": -3.4}, "elastic_constants_GPa": {"C11": 69.1, "C12": 23.0, "C13": 40.4, "C33": 72.1, "C44": 40.5, "C66": 29.6, "C16": -0.1}}, "ground_state": {"method": "r²SCAN", "program": "dft", "energy_above_hull_meV_per_atom": 9, "magnetic_order": "none"}, "notes_on_the_results": {"notes": ["The longitudinal e is largest in size along (x, y, z) = (0.34, 0.74, 0.58), at −0.09 C/m². Of that, +0.41 comes from the electrons with the atoms held, and −0.50 from the atoms' shifts.", "A plate's most nearly longitudinal thickness vibration has a coupling k² of up to 0.1%, with the plate's normal along (x, y, z) = (0.34, 0.78, 0.53). Along it, the static permittivity with the cell held is 8.5, and the stiffness against stretching is 92 GPa. A shear thickness vibration's k² is up to 0.3%, with the normal along (x, y, z) = (−0.27, 0.70, 0.66). Its motion is along (x, y, z) = (0.94, 0.32, 0.07), with an e of 0.09 C/m² in size and a stiffness at zero field of 32.8 GPa. The static permittivity along that normal is 8.7.", "In a film that its substrate holds in the plane, the transverse coefficient e₃₁,f, which is the charge on its faces for a stretch in the plane, is up to 0.12 C/m² in size, with the film's normal along c. With that normal, e₃₁,f is −0.12 C/m² for a stretch along (x, y, z) = (0.48, 0.88, 0.00), against +0.12 for one across that. Of the −0.12, +0.43 comes from the electrons with the atoms held, and −0.55 from the atoms' shifts, to which the vibration at 335 cm⁻¹ (55% Al, 29% Se and 16% Si, by kinetic energy) gives −0.48. The harvesting figure e₃₁,f²/ε is up to 0.18 GPa, with the normal along c, where the film's relative permittivity is 9.1.", "In size, the largest longitudinal d is 1.4 pC/N, along (x, y, z) = (0.33, 0.75, 0.58). The largest voltage coefficient g of a plate with electrodes on its faces, which is d over the free crystal's permittivity, both along its normal, is 18.2 mV m/N, along (x, y, z) = (0.33, 0.76, 0.56). The largest shear coefficient of any cut is 4.4 pC/N in size, with the field along c, and the shear in the plane normal to the field. The crystal isn't polar, so an equal pressure on all sides gives no polarisation.", "The electrons' and the atoms' parts largely cancel, so e and the figures that follow from it are rough."]}, "run_times": {"this_property": ["r²SCAN DFPT Γ-point phonons, permittivity and Born charges with their ground state (7 atoms, 5×5×5 k-mesh, further k-points of its own for the field's response): 26 s on 16 vCPUs (AMD EPYC).", "r²SCAN single point with Berry-phase polarisation, 5 runs (7 atoms, 5×5×5 k-mesh): 13 to 27 s each on 4 vCPUs (Intel Xeon), summing to 1.7 min.", "Together these used 14 vCPU-minutes."]}}